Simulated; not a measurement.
{"formula": "V2RuC", "space_group": "R-3m", "property": "optical response and colour of a metal", "method": {"name": "r²SCAN", "program": "dft", "known_error": "In our tests on 21 metals, its reflectance near 633 nm missed the measured one by 4 percentage points in the median, but by 19 to 28 in copper, TiN and AuAl₂, and in an earlier test by 38 in VN."}, "notes": ["The spectrum is that of independent particles, without local fields or spin–orbit coupling. The free electrons' damping isn't calculated, but taken as 0.1 eV. The transitions between bands are smeared by 0.1 eV, and their lifetimes, which would smooth peaks and dips, are left out.", "A reflectance is a flat surface's at normal incidence, and the colour is that of its mirror reflection in daylight. They and ε are means over polarisations. The film is free-standing and has that mean ε, and the sunlight is AM1.5G. The sphere is far smaller than the wavelength, and a value for a range is a mean over photon energy. The dip is the lowest clear local minimum from 390 to 750 nm, and its place is only rough.", "The lowest plasmon is taken as the first energy at which ε₁ rises through zero with an ε₂ under 2, or under 5 if that zero is sharp. The strongest peak of energy loss can lie far higher. Over 8 eV ε₁ often grazes zero, so the plasmon can be many eV wide, and another zero could have counted. Its energy hasn't been tested against measurement."], "structure": {"cell": {"a": 2.84, "c": 19.413}, "sites": [["V", "6c", 0, 0, 0.2259], ["Ru", "3a", 0, 0, 0], ["C", "3b", 0, 0, 0.5]], "relaxed_in": "r²SCAN", "starting_structure": "a calculated one from the Alexandria database"}, "values": {"unscreened_plasma_energy_of_free_electrons_eV": 5.31, "least_unscreened_plasma_energy_over_polarisations_eV": 3.53, "polarisation_of_plasmon_and_onset": "across c", "lowest_plasmon_eV": 11.94, "interband_onset_eV": null, "reflectance_percent": {"450 nm": 61, "550 nm": 63, "633 nm": 64, "650 nm": 65}, "permittivity_at_633_nm": {"ε1": -3.7, "ε2": 28}, "dip_in_reflectance": {"wavelength_nm": 580, "reflectance_percent": 61}, "interband_ε2": {"0.5 eV": 82, "0.75 eV": 52, "1 eV": 40, "1.25 eV": 57, "1.5 eV": 52, "2 eV": 28, "3 eV": 19, "5 eV": 12}, "plasmonic_quality_−ε1/ε2_at_633_nm": 0.13, "colour_CIELAB": {"L*": 83, "a*": -2, "b*": 1, "C*": 2}, "sunlight_absorbed_by_an_opaque_piece_percent": 33, "daylight_through_a_10_nm_film_percent": 13, "width_of_hyperbolic_range_eV": 0.0, "absorption_of_a_small_sphere_in_water_um2_per_um3": {"400 to 700 nm": 10, "700 to 1350 nm": 2.8}, "mean_interband_ε2_from_800_to_2500_nm": 54}, "ground_state": {"method": "r²SCAN", "program": "dft", "energy_above_hull_meV_per_atom": 50, "magnetic_order": "none"}, "notes_on_the_results": {"notes": ["The free electrons' plasma energy is 5.31 eV (6.0 across c and 3.5 along c). The plasmon is given for light polarised across c, where the crystal conducts best. That polarisation's ε₁ first rises through zero at 1.07 eV, but with an ε₂ of 45 that is too damped to count as a plasmon. The lowest zero that is sharp, or has little loss, is the plasmon at 11.94 eV.", "Up to 8 eV, the mean ε₂ of the transitions between bands has a local peak of 58 at 1.3 eV. For light polarised across c, the ε₂ of the transitions between bands is already over 1 at 0.3 eV, the lowest energy that is looked at, so no onset is given. A clear window, in which it stays under 1 just above the plasmon, is looked for only where the plasmon lies under 5 eV.", "At 633 nm, by axis, ε is −11 + 26i across c and 11 + 32i along c. Depending on the polarisation, it reflects 67% across c and 57% along c, a contrast of 9 points by the unrounded values.", "The absorption of a small sphere of it in water has no strong, clear peak between 0.5 and 5 eV, but rises to 50 μm² per μm³ by 5 eV. The sphere's plasmon needs ε₁ near −3.5 and a small ε₂.", "From 0.44 eV to 1.07 eV, ε₁ is negative for one polarisation and positive for another, and that is the widest of several such stretches. But to count as hyperbolic it has to be larger in size than ε₂ in both, and no such range is 0.05 eV wide. Within that stretch it comes nearest at 0.89 eV, where ε is −28 + 46i across c and 27 + 45i along c."]}, "run_times": {"this_property": ["r²SCAN single point with independent-particle optics (4 atoms, 1,350 k-points, 57 bands, k·p interpolation between the k-points): 40 s on 4 vCPUs (AMD EPYC)."]}}